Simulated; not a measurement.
{"series": "Ions by the loss of X from Y(NEtMe)2X, in the gas", "what_changes": "the ligand X", "about": "These values are gathered from the members' own records, and the series may have further members that aren't given here. A pair of members is compared in the methods that have both. The methods disagree on it if two put it in opposite orders, each by more than any stated margin, and it's otherwise too close to tell if one is within that margin. Signs are counted likewise. A percentage is null where the mean size is within the margin. Agreement between methods doesn't show that they're right.", "quantities": [{"quantity": "the threshold at 0 K of dissociative attachment, with the electron on what is lost, in eV", "methods_and_checks": ["A threshold is the least energy that an electron has to bring for the parts at rest, with no barrier or resonance calculated, and a negative one means that the step gives out energy. Single points in PySCF, in a triple-zeta basis with diffuse functions (quadruple zeta for CCSD(T)), on ωB97X-D3(BJ) structures, with a shared spin–orbit shift and, unless the value is vertical, zero-point energy. A member may never have been made. Each ion has the lowest form that any start reached. Other isomers weren't searched for, and may lie lower. Thresholds of attachment aren't checked against measurements."], "members": [{"member": "e⁻ + YH(NEtMe)2 → Y(NEtMe)2 + H⁻ (X = H)", "ωB97M-V": 2.41, "PBE0-D3(BJ)": 2.34, "r²SCAN-D4": 2.29, "B2GP-PLYP-D3(BJ)": 2.47}, {"member": "e⁻ + Y(NH2)(NEtMe)2 → Y(NEtMe)2 + NH2⁻ (X = NH2, amido)", "ωB97M-V": 3.59, "PBE0-D3(BJ)": 3.47, "r²SCAN-D4": 3.44, "B2GP-PLYP-D3(BJ)": 3.51}, {"member": "e⁻ + Y(NEtMe)2(OH) → Y(NEtMe)2 + OH⁻ (X = OH, hydroxo)", "ωB97M-V": 3.78, "PBE0-D3(BJ)": 3.63, "r²SCAN-D4": 3.64, "B2GP-PLYP-D3(BJ)": 3.68}], "agreement": {"margin": 0.05, "all methods": {"on_each_member's_sign": {"agree": 3, "disagree": 0}, "on_each_pair's_order": {"agree": 3, "disagree": 0}}, "PBE0-D3(BJ) against ωB97M-V": {"on_each_member's_sign": {"agree": 3, "disagree": 0}, "on_each_pair's_order": {"agree": 3, "disagree": 0}, "mean_difference": -0.113, "mean_absolute_difference_as_percent_of_the_mean_size": 3.5, "mean_absolute_difference_in_changes_between_members_as_percent_of_their_mean_size": 5.8}, "r²SCAN-D4 against ωB97M-V": {"on_each_member's_sign": {"agree": 3, "disagree": 0}, "on_each_pair's_order": {"agree": 3, "disagree": 0}, "mean_difference": -0.137, "mean_absolute_difference_as_percent_of_the_mean_size": 4.2, "mean_absolute_difference_in_changes_between_members_as_percent_of_their_mean_size": 2.2}, "B2GP-PLYP-D3(BJ) against ωB97M-V": {"on_each_member's_sign": {"agree": 3, "disagree": 0}, "on_each_pair's_order": {"agree": 3, "disagree": 0}, "mean_difference": -0.04, "mean_absolute_difference_as_percent_of_the_mean_size": 2.5, "mean_absolute_difference_in_changes_between_members_as_percent_of_their_mean_size": 11.7}}}, {"quantity": "the threshold at 0 K of dissociative ionisation, in eV", "methods_and_checks": ["A threshold is the least energy that an electron has to bring for the parts at rest, with no barrier or resonance calculated, and a negative one means that the step gives out energy. Single points in PySCF, in a triple-zeta basis with diffuse functions (quadruple zeta for CCSD(T)), on ωB97X-D3(BJ) structures, with a shared spin–orbit shift and, unless the value is vertical, zero-point energy. A member may never have been made. Each ion has the lowest form that any start reached. Other isomers weren't searched for, and may lie lower. The check that follows covers only the members that are marked as within it. On 16 measured thresholds of dissociative ionisation (of halomethanes, three hydrides and three carbonyls), ωB97M-V is off by a mean of 0.25 eV (2.1%), which passes the limit of 3% that was set beforehand, as do its trends."], "members": [{"member": "e⁻ + YH(NEtMe)2 → Y(NEtMe)2⁺ (rearranged) + H + 2 e⁻ (X = H)", "note": "Y(NEtMe)2⁺ has 2 new Y–C contacts at a bonding distance (2.81 Å). So this value isn't comparable with an intact ion's.", "ωB97M-V": 7.94, "PBE0-D3(BJ)": 7.76, "r²SCAN-D4": 7.79, "B2GP-PLYP-D3(BJ)": 7.77}, {"member": "e⁻ + Y(NH2)(NEtMe)2 → Y(NEtMe)2⁺ (rearranged) + NH2 + 2 e⁻ (X = NH2, amido)", "note": "Y(NEtMe)2⁺ has 2 new Y–C contacts at a bonding distance (2.81 Å). So this value isn't comparable with an intact ion's.", "ωB97M-V": 9.02, "PBE0-D3(BJ)": 8.85, "r²SCAN-D4": 8.79, "B2GP-PLYP-D3(BJ)": 8.96}, {"member": "e⁻ + Y(NEtMe)2(OH) → Y(NEtMe)2⁺ (rearranged) + OH + 2 e⁻ (X = OH, hydroxo)", "note": "Y(NEtMe)2⁺ has 2 new Y–C contacts at a bonding distance (2.81 Å). So this value isn't comparable with an intact ion's.", "ωB97M-V": 10.26, "PBE0-D3(BJ)": 10.05, "r²SCAN-D4": 10.07, "B2GP-PLYP-D3(BJ)": 10.21}], "agreement": {"margin": 0.05, "all methods": {"on_each_member's_sign": {"agree": 3, "disagree": 0}, "on_each_pair's_order": {"agree": 3, "disagree": 0}}, "PBE0-D3(BJ) against ωB97M-V": {"on_each_member's_sign": {"agree": 3, "disagree": 0}, "on_each_pair's_order": {"agree": 3, "disagree": 0}, "mean_difference": -0.187, "mean_absolute_difference_as_percent_of_the_mean_size": 2.1, "mean_absolute_difference_in_changes_between_members_as_percent_of_their_mean_size": 1.7}, "r²SCAN-D4 against ωB97M-V": {"on_each_member's_sign": {"agree": 3, "disagree": 0}, "on_each_pair's_order": {"agree": 3, "disagree": 0}, "mean_difference": -0.19, "mean_absolute_difference_as_percent_of_the_mean_size": 2.1, "mean_absolute_difference_in_changes_between_members_as_percent_of_their_mean_size": 3.4}, "B2GP-PLYP-D3(BJ) against ωB97M-V": {"on_each_member's_sign": {"agree": 3, "disagree": 0}, "on_each_pair's_order": {"agree": 3, "disagree": 0}, "mean_difference": -0.0933, "mean_absolute_difference_as_percent_of_the_mean_size": 1.0, "mean_absolute_difference_in_changes_between_members_as_percent_of_their_mean_size": 5.2}}}, {"quantity": "the threshold at 0 K of dissociative attachment, with the electron on what remains, in eV", "methods_and_checks": ["A threshold is the least energy that an electron has to bring for the parts at rest, with no barrier or resonance calculated, and a negative one means that the step gives out energy. Single points in PySCF, in a triple-zeta basis with diffuse functions (quadruple zeta for CCSD(T)), on ωB97X-D3(BJ) structures, with a shared spin–orbit shift and, unless the value is vertical, zero-point energy. A member may never have been made. Each ion has the lowest form that any start reached. Other isomers weren't searched for, and may lie lower. Thresholds of attachment aren't checked against measurements."], "members": [{"member": "e⁻ + YH(NEtMe)2 → Y(NEtMe)2⁻ + H (X = H)", "ωB97M-V": 2.43, "PBE0-D3(BJ)": 2.31, "r²SCAN-D4": 2.4, "B2GP-PLYP-D3(BJ)": 2.3}, {"member": "e⁻ + Y(NH2)(NEtMe)2 → Y(NEtMe)2⁻ + NH2 (X = NH2, amido)", "ωB97M-V": 3.52, "PBE0-D3(BJ)": 3.4, "r²SCAN-D4": 3.41, "B2GP-PLYP-D3(BJ)": 3.49}, {"member": "e⁻ + Y(NEtMe)2(OH) → Y(NEtMe)2⁻ + OH (X = OH, hydroxo)", "ωB97M-V": 4.75, "PBE0-D3(BJ)": 4.6, "r²SCAN-D4": 4.69, "B2GP-PLYP-D3(BJ)": 4.74}], "agreement": {"margin": 0.05, "all methods": {"on_each_member's_sign": {"agree": 3, "disagree": 0}, "on_each_pair's_order": {"agree": 3, "disagree": 0}}, "PBE0-D3(BJ) against ωB97M-V": {"on_each_member's_sign": {"agree": 3, "disagree": 0}, "on_each_pair's_order": {"agree": 3, "disagree": 0}, "mean_difference": -0.13, "mean_absolute_difference_as_percent_of_the_mean_size": 3.6, "mean_absolute_difference_in_changes_between_members_as_percent_of_their_mean_size": 1.3}, "r²SCAN-D4 against ωB97M-V": {"on_each_member's_sign": {"agree": 3, "disagree": 0}, "on_each_pair's_order": {"agree": 3, "disagree": 0}, "mean_difference": -0.0667, "mean_absolute_difference_as_percent_of_the_mean_size": 1.9, "mean_absolute_difference_in_changes_between_members_as_percent_of_their_mean_size": 3.4}, "B2GP-PLYP-D3(BJ) against ωB97M-V": {"on_each_member's_sign": {"agree": 3, "disagree": 0}, "on_each_pair's_order": {"agree": 3, "disagree": 0}, "mean_difference": -0.0567, "mean_absolute_difference_as_percent_of_the_mean_size": 1.6, "mean_absolute_difference_in_changes_between_members_as_percent_of_their_mean_size": 5.2}}}]}